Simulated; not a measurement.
{"formula": "Na2(HPO3F)2·5H2O", "space_group": "C2/c", "property": "band gap under pressure", "method": {"name": "r²SCAN+rVV10, from cells of slightly less and more volume with the shape and atoms relaxed, at 0 K", "program": "dft", "known_error": "In our tests of r²SCAN on nine mostly stiff crystals without moments, the gap's dE/d ln V was on average 1.0 eV from the measured one and its dE/dP 7 meV per GPa, though a soft crystal's error per GPa can be many times that."}, "notes": ["Its molecules, chains or layers are only weakly bound to one another, so the modulus, and any slope per GPa, is rough.", "The remaining notes are on the crystal's structure and ground state.", "The gap in r²SCAN+rVV10 is typically 20 to 30% too narrow, by our tests."], "values": {"gap_slope_with_pressure_meV_per_GPa": null, "gap_slope_with_log_volume_eV": null, "least_direct_gap_slope_with_log_volume_eV": -2.76, "hydrostatic_bulk_modulus_GPa": 21.2}, "structure": {"cell": {"a": 19.17, "b": 5.166, "c": 12.349, "beta": 110.48}, "sites": [["Na", "8f", 0.02, 0.0876, 0.3802], ["H", "8f", 0.0406, 0.4448, 0.7584], ["H", "8f", 0.0836, 0.3738, 0.0152], ["H", "8f", 0.1133, 0.1293, 0.0884], ["H", "8f", 0.1531, 0.3955, 0.4374], ["H", "8f", 0.1568, 0.2666, 0.554], ["H", "8f", 0.2326, 0.51, 0.812], ["P", "8f", 0.164, 0.1607, 0.7842], ["O", "4e", 0, 0.435, 0.25], ["O", "8f", 0.0676, 0.2056, 0.0354], ["O", "8f", 0.0849, 0.112, 0.7695], ["O", "8f", 0.1233, 0.3469, 0.4835], ["O", "8f", 0.1831, 0.4522, 0.8171], ["O", "8f", 0.19, 0.0774, 0.6875], ["F", "8f", 0.2151, 0.0135, 0.895]], "relaxed_in": "r²SCAN+rVV10", "starting_structure": "a calculated one from the Materials Project"}, "ground_state": {"method": "r²SCAN+rVV10", "program": "dft", "energy_above_hull_meV_per_atom": 8, "band_gap_eV": 6.01, "magnetic_order": "none"}, "notes_on_the_results": {"notes": ["With 2% less and more volume (steps of 0.02 in ln V), and the shape and atoms relaxed, the pressure changes by +0.44 and −0.41 GPa, which is a bulk modulus of 21.2 GPa. Each 1% of volume changes a by 0.01%, b by 0.42% and c by 0.44%, and the angles too.", "The r²SCAN+rVV10 gap changes by +46 meV when squeezed and by −56 meV when stretched. Those make no single slope, as the top of the valence bands moves to another k-point when squeezed. The squeezed side alone gives a dE/d ln V of −2.28 eV and the stretched side −2.81, and neither counts as a result.", "The least direct gap changes by +54 meV when squeezed and by −56 meV when stretched, so its dE/d ln V is −2.76 eV and its dE/dP is 130.6 meV per GPa."]}, "run_times": {"this_property": ["r²SCAN+rVV10 relaxation in a fixed cell, 7 runs (58 atoms, 81 k-points): from 20 s (1 step) to 62 s (8 steps) on 16 vCPUs (AMD EPYC), summing to 5.3 min.", "r²SCAN+rVV10 single point with band energies, 3 runs (58 atoms, 20 k-points): from 15 s (bands at 26 k-points) to 18 s (bands at 27 k-points) on 16 vCPUs (AMD EPYC), summing to 49 s.", "Together these used 99 vCPU-minutes."]}}